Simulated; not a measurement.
{"formula": "AgCuIn2Se4", "space_group": "I-42m", "property": "Seebeck coefficient against doping and temperature", "of": {"carriers": "electrons"}, "method": {"name": "Boltzmann equation at a constant relaxation time, on r²SCAN's bands with spin–orbit coupling and without rVV10", "program": "The DFT code and BoltzTraP2 26.3.1", "known_error": "In our tests on six undoped semimetals at 300 K, it had the wrong sign in four, and missed the measured coefficients by 9 to 177 μV/K. In later tests with the DFT code on ScAs and WSi₂, whose bands overlap by over 1 eV, it had the right signs, and missed their small coefficients by up to 7 μV/K. In our tests on 18 doped crystals with gaps under 1 eV in r²SCAN, it missed 76 measured coefficients by 24 μV/K in the median, and nine in ten by under 100."}, "notes": ["BoltzTraP2 interpolated the bands from 142 k-points that symmetry leaves distinct, and misses further points near the edges by about 3 meV.", "The undoped values hang on the gap, and the coefficient above all on the assumption that electrons and holes have the same relaxation time.", "Each mass is that of one parabolic band with as many electrons and the same conductivity or Seebeck coefficient. Those are of the electrons alone, and count the undoped crystal's own among them.", "The values without an axis are for grains of all orientations side by side.", "While one sign of carrier conducts, the coefficient depends on how the relaxation time changes with energy, and not on its length. The second set of values has scattering in proportion to the density of states, which in doped crystals missed measurements by more, nearly always falling short, and sometimes had the wrong sign.", "Doping only moves the Fermi level in the static crystal's bands, which is crude at 10²¹ per cm³. Phonon drag and polarons are left out, and whether the crystal can be so doped or so heated isn't calculated.", "The remaining notes are on the crystal's structure and ground state.", "r²SCAN+rVV10 puts Cu's and Ag's filled d levels too high, so such a compound's gap is typically 0.6 to 1.1 eV too narrow, and can close."], "caution": "Some of these results are doubtful; see the notes after them.", "structure": {"cell": {"a": 5.921, "c": 11.774}, "sites": [["Ag", "2a", 0, 0, 0], ["Cu", "2b", 0, 0, 0.5], ["In", "4d", 0, 0.5, 0.25], ["Se", "8i", 0.2338, 0.2338, 0.3825]], "relaxed_in": "r²SCAN+rVV10", "starting_structure": "a calculated one from the Alexandria database"}, "values": {"net_doping_per_cm3": [1e+18, 1e+19, 1e+20, 1e+21], "seebeck_coefficient_microvolt_per_K": {"300 K": [-86, -50, null, null], "600 K": [-68, -88, null, null], "900 K": [-59, -82, null, null]}, "seebeck_coefficient_with_scattering_by_density_of_states_microvolt_per_K": {"300 K": [-33, -3, null, null], "600 K": [-33, -14, null, null], "900 K": [-30, -22, null, null]}, "seebeck_coefficient_by_axis_microvolt_per_K": {"a": {"300 K": [-82, -49, null, null], "600 K": [-64, -85, null, null], "900 K": [-55, -78, null, null]}, "c": {"300 K": [-97, -53, null, null], "600 K": [-77, -93, null, null], "900 K": [-69, -89, null, null]}}, "conductivity_over_relaxation_time_1e18_per_ohm_m_s": {"300 K": [0.61, 2.4, null, null], "600 K": [1.5, 2.5, null, null], "900 K": [2.9, 3.4, null, null]}, "conductivity_over_relaxation_time_by_axis_1e18_per_ohm_m_s": {"a": {"300 K": [0.66, 2.5, null, null], "600 K": [1.6, 2.5, null, null], "900 K": [3.0, 3.5, null, null]}, "c": {"300 K": [0.51, 2.3, null, null], "600 K": [1.4, 2.4, null, null], "900 K": [2.8, 3.3, null, null]}}, "undoped_seebeck_coefficient_microvolt_per_K": {"300 K": -75, "600 K": -62, "900 K": -56}, "undoped_seebeck_coefficient_with_scattering_by_density_of_states_microvolt_per_K": {"300 K": -51, "600 K": -35, "900 K": -31}, "undoped_seebeck_coefficient_by_axis_microvolt_per_K": {"a": {"300 K": -72, "600 K": -58, "900 K": -51}, "c": {"300 K": -83, "600 K": -71, "900 K": -66}}, "undoped_conductivity_over_relaxation_time_1e18_per_ohm_m_s": {"300 K": 0.46, "600 K": 1.4, "900 K": 2.9}, "undoped_conductivity_over_relaxation_time_by_axis_1e18_per_ohm_m_s": {"a": {"300 K": 0.51, "600 K": 1.5, "900 K": 2.9}, "c": {"300 K": 0.38, "600 K": 1.3, "900 K": 2.7}}, "undoped_carriers_of_each_sign_per_cm3": {"300 K": 9.5e+17, "600 K": 4.8e+18, "900 K": 1.3e+19}, "fermi_level_above_the_conduction_band_bottom_eV": {"300 K": [0.09, 0.23, null, null], "600 K": [0.15, 0.22, null, null], "900 K": [0.21, 0.25, null, null]}, "conductivity_mass_in_electron_masses": {"300 K": [0.068, 0.12, null, null], "600 K": [0.11, 0.13, null, null], "900 K": [0.15, 0.16, null, null]}, "seebeck_mass_in_electron_masses": {"300 K": [0.048, 0.079, null, null], "600 K": [0.071, 0.086, null, null], "900 K": [0.1, 0.11, null, null]}, "highest_power_factor_over_relaxation_time_1e10_W_per_m_K2_s": {"300 K": 0.62, "600 K": 2.7, "900 K": 6.9}, "doping_at_that_power_factor_per_cm3": {"300 K": 1e+19, "600 K": 7e+19, "900 K": 8e+19}, "seebeck_coefficient_at_that_power_factor_microvolt_per_K": {"300 K": -48, "600 K": -55, "900 K": -85}, "gap_of_these_bands_eV": 0.01}, "ground_state": {"method": "r²SCAN+rVV10", "program": "dft", "energy_above_hull_meV_per_atom": 6, "magnetic_order": "none"}, "notes_on_the_results": {"notes": ["The undoped crystal's own electrons and holes change the coefficient by 10 μV/K or more up to 10¹⁸ per cm³ at 300 K, up to 10¹⁹ at 600 K and up to 10¹⁹ at 900 K, and the second set's often at heavier doping and lower temperature too. Those values hang on the gap, and on giving electrons and holes the same relaxation time. r²SCAN usually makes a gap too narrow. HSE06 gives these bands a gap of 0.59 eV.", "The bands have next to no gap or overlap, against a gap or overlap of under 0.05 eV without spin–orbit coupling. A narrow gap or an overlap can change much with the method, and these results with it.", "Within 0.3 eV of their bottom, the conduction bands have minima at Γ (one valley).", "If the real crystal has a gap, even HSE06 may leave it too narrow or closed, since the structure was relaxed without one, which can move the bonds that set it.", "A null Seebeck coefficient at one doping is where the Fermi level would lie over 0.5 eV beyond the gap, which wasn't calculated.", "The highest power factor is sought among the dopings of 10¹⁷ to 10²¹ per cm³ that give the coefficient the carriers' own sign, and leave the Fermi level within 0.5 eV of the gap. At 600 and 900 K it is still rising at one of those limits. At 300, 600 and 900 K its coefficient is under 100 μV/K in size, so the carriers' own conduction of heat would leave a poor thermoelectric."]}, "run_times": {"this_property": ["r²SCAN single point, 2 runs (8 atoms): 7 s (75 k-points) and 17 s (432 k-points) on 4 vCPUs (AMD EPYC).", "r²SCAN single point with band energies, 2 runs (8 atoms, 245 k-points): 11 s (bands at 3 k-points) and 27 s (bands at 105 k-points) on 4 vCPUs (AMD EPYC).", "r²SCAN single point with band energies (8 atoms, 245 k-points, bands at 301 k-points): 20 s on 16 vCPUs (AMD EPYC).", "r²SCAN+SOC single point with band energies, 4 runs (8 atoms, 245 k-points): from 15 s (bands at 12 k-points) to 35 s (bands at 72 k-points) on 16 vCPUs (AMD EPYC), summing to 93 s.", "BoltzTraP2, band interpolation and Boltzmann transport (8 atoms, 10 bands, 142 irreducible k-points): 10 s on 4 vCPUs (AMD EPYC).", "BoltzTraP2, band interpolation and search for valleys (8 atoms, 10 bands, 142 irreducible k-points): 11 s on 4 vCPUs (AMD EPYC).", "Together these used 36 vCPU-minutes."]}}